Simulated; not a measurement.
{"formula": "Bi2Ti4O11", "space_group": "C2/m", "property": "shifts of the vibrations at Γ with pressure", "method": {"name": "harmonic modes at Γ, from force constants by perturbation theory in r²SCAN, in cells with 2% less and more volume, with the shape and atoms relaxed", "program": "The DFT code, with our own scripts for the modes and their slopes", "known_error": "In our tests on 14 insulators without moments, half of 62 measured slopes, all under 10 cm⁻¹ per GPa, were met within 0.4, and nine in ten within 1.1."}, "notes": ["A Grüneisen parameter is −d ln ν/d ln V, and a slope is that times the frequency over the bulk modulus, both at zero pressure and 0 K.", "A line whose frequency is imaginary or zero is given no shift.", "In our tests, two codes' Grüneisen parameters differed by up to 0.15 for lines above 170 cm⁻¹, and mostly by up to 0.4 for those from 90 to 150, and none under 90 was compared. For a line near 90 cm⁻¹ that pressure softens fast, they were −5.9 and −4.4.", "Polar modes are taken at their transverse frequencies.", "The cell's angles change too, so the axes' changes needn't add up to the volume's.", "A negative frequency is an imaginary one.", "The vibrations are calculated without spin–orbit coupling, which can shift them with such heavy atoms."], "caution": "Some of these results are doubtful; see the notes after them.", "values": {"highest_mode_slope_cm-1_per_GPa": null, "highest_mode_gruneisen_parameter": null, "least_gruneisen_parameter_of_modes_from_50_cm-1": null, "modes": [{"frequency_cm-1": -51, "symmetry": "Au", "allowed_in": "infrared", "gruneisen_parameter": null, "slope_cm-1_per_GPa": null, "kinetic_energy_and_motion": "Bi 46%, O 34%, Ti 20%"}, {"frequency_cm-1": -26, "symmetry": "Bg", "allowed_in": "Raman", "gruneisen_parameter": null, "slope_cm-1_per_GPa": null, "kinetic_energy_and_motion": "Bi 98%"}, {"frequency_cm-1": 54, "symmetry": "Ag", "allowed_in": "Raman", "gruneisen_parameter": null, "slope_cm-1_per_GPa": null, "kinetic_energy_and_motion": "Bi 94%"}, {"frequency_cm-1": 64, "symmetry": "Bu", "allowed_in": "infrared", "gruneisen_parameter": null, "slope_cm-1_per_GPa": null, "kinetic_energy_and_motion": "O 42%, Bi 39%, Ti 19%"}, {"frequency_cm-1": 119, "symmetry": "Bu", "allowed_in": "infrared", "gruneisen_parameter": null, "slope_cm-1_per_GPa": null, "kinetic_energy_and_motion": "Bi 42%, O 30%, Ti 28%"}, {"frequency_cm-1": 126, "symmetry": "Bg", "allowed_in": "Raman", "gruneisen_parameter": null, "slope_cm-1_per_GPa": null, "kinetic_energy_and_motion": "Ti 93%"}, {"frequency_cm-1": 127, "symmetry": "Ag", "allowed_in": "Raman", "gruneisen_parameter": null, "slope_cm-1_per_GPa": null, "kinetic_energy_and_motion": "Ti 67%, Bi 18%"}, {"frequency_cm-1": 158, "symmetry": "Ag", "allowed_in": "Raman", "gruneisen_parameter": null, "slope_cm-1_per_GPa": null, "kinetic_energy_and_motion": "Bi 79%"}, {"frequency_cm-1": 170, "symmetry": "Au", "allowed_in": "infrared", "gruneisen_parameter": null, "slope_cm-1_per_GPa": null, "kinetic_energy_and_motion": "Ti 78%, O 22%"}, {"frequency_cm-1": 174, "symmetry": "Ag", "allowed_in": "Raman", "gruneisen_parameter": null, "slope_cm-1_per_GPa": null, "kinetic_energy_and_motion": "O 85%"}, {"frequency_cm-1": 189, "symmetry": "Bg", "allowed_in": "Raman", "gruneisen_parameter": null, "slope_cm-1_per_GPa": null, "kinetic_energy_and_motion": "Ti 87%"}, {"frequency_cm-1": 191, "symmetry": "Au", "allowed_in": "infrared", "gruneisen_parameter": null, "slope_cm-1_per_GPa": null, "kinetic_energy_and_motion": "O 83%, Ti 16%"}, {"frequency_cm-1": 191, "symmetry": "Bu", "allowed_in": "infrared", "gruneisen_parameter": null, "slope_cm-1_per_GPa": null, "kinetic_energy_and_motion": "O 77%, Ti 18%"}, {"frequency_cm-1": 220, "symmetry": "Bg", "allowed_in": "Raman", "gruneisen_parameter": null, "slope_cm-1_per_GPa": null, "kinetic_energy_and_motion": "O 92%"}, {"frequency_cm-1": 221, "symmetry": "Bu", "allowed_in": "infrared", "gruneisen_parameter": null, "slope_cm-1_per_GPa": null, "kinetic_energy_and_motion": "O 52%, Ti 47%"}, {"frequency_cm-1": 229, "symmetry": "Ag", "allowed_in": "Raman", "gruneisen_parameter": null, "slope_cm-1_per_GPa": null, "kinetic_energy_and_motion": "O 83%, Ti 17%"}, {"frequency_cm-1": 233, "symmetry": "Au", "allowed_in": "infrared", "gruneisen_parameter": null, "slope_cm-1_per_GPa": null, "kinetic_energy_and_motion": "O 58%, Ti 41%"}, {"frequency_cm-1": 247, "symmetry": "Bu", "allowed_in": "infrared", "gruneisen_parameter": null, "slope_cm-1_per_GPa": null, "kinetic_energy_and_motion": "O 96%"}, {"frequency_cm-1": 264, "symmetry": "Bu", "allowed_in": "infrared", "gruneisen_parameter": null, "slope_cm-1_per_GPa": null, "kinetic_energy_and_motion": "O 52%, Ti 47%; stretches Ti–O"}, {"frequency_cm-1": 265, "symmetry": "Au", "allowed_in": "infrared", "gruneisen_parameter": null, "slope_cm-1_per_GPa": null, "kinetic_energy_and_motion": "O 86%"}, {"frequency_cm-1": 269, "symmetry": "Ag", "allowed_in": "Raman", "gruneisen_parameter": null, "slope_cm-1_per_GPa": null, "kinetic_energy_and_motion": "O 66%, Ti 32%"}, {"frequency_cm-1": 272, "symmetry": "Bg", "allowed_in": "Raman", "gruneisen_parameter": null, "slope_cm-1_per_GPa": null, "kinetic_energy_and_motion": "O 97%"}, {"frequency_cm-1": 296, "symmetry": "Ag", "allowed_in": "Raman", "gruneisen_parameter": null, "slope_cm-1_per_GPa": null, "kinetic_energy_and_motion": "O 75%, Ti 25%"}, {"frequency_cm-1": 296, "symmetry": "Bu", "allowed_in": "infrared", "gruneisen_parameter": null, "slope_cm-1_per_GPa": null, "kinetic_energy_and_motion": "Ti 59%, O 40%"}, {"frequency_cm-1": 332, "symmetry": "Bu", "allowed_in": "infrared", "gruneisen_parameter": null, "slope_cm-1_per_GPa": null, "kinetic_energy_and_motion": "O 89%"}, {"frequency_cm-1": 345, "symmetry": "Au", "allowed_in": "infrared", "gruneisen_parameter": null, "slope_cm-1_per_GPa": null, "kinetic_energy_and_motion": "O 99%"}, {"frequency_cm-1": 355, "symmetry": "Ag", "allowed_in": "Raman", "gruneisen_parameter": null, "slope_cm-1_per_GPa": null, "kinetic_energy_and_motion": "O 56%, Ti 43%"}, {"frequency_cm-1": 363, "symmetry": "Bu", "allowed_in": "infrared", "gruneisen_parameter": null, "slope_cm-1_per_GPa": null, "kinetic_energy_and_motion": "O 93%; stretches Ti–O"}, {"frequency_cm-1": 383, "symmetry": "Bg", "allowed_in": "Raman", "gruneisen_parameter": null, "slope_cm-1_per_GPa": null, "kinetic_energy_and_motion": "O 96%"}, {"frequency_cm-1": 394, "symmetry": "Bu", "allowed_in": "infrared", "gruneisen_parameter": null, "slope_cm-1_per_GPa": null, "kinetic_energy_and_motion": "Ti 61%, O 38%"}, {"frequency_cm-1": 400, "symmetry": "Ag", "allowed_in": "Raman", "gruneisen_parameter": null, "slope_cm-1_per_GPa": null, "kinetic_energy_and_motion": "O 53%, Ti 46%; stretches Ti–O"}, {"frequency_cm-1": 410, "symmetry": "Ag", "allowed_in": "Raman", "gruneisen_parameter": null, "slope_cm-1_per_GPa": null, "kinetic_energy_and_motion": "O 65%, Ti 35%; stretches Ti–O"}, {"frequency_cm-1": 434, "symmetry": "Bu", "allowed_in": "infrared", "gruneisen_parameter": null, "slope_cm-1_per_GPa": null, "kinetic_energy_and_motion": "O 92%; stretches Ti–O"}, {"frequency_cm-1": 441, "symmetry": "Bg", "allowed_in": "Raman", "gruneisen_parameter": null, "slope_cm-1_per_GPa": null, "kinetic_energy_and_motion": "O 94%; stretches Ti–O"}, {"frequency_cm-1": 449, "symmetry": "Bu", "allowed_in": "infrared", "gruneisen_parameter": null, "slope_cm-1_per_GPa": null, "kinetic_energy_and_motion": "O 91%; stretches Ti–O"}, {"frequency_cm-1": 455, "symmetry": "Ag", "allowed_in": "Raman", "gruneisen_parameter": null, "slope_cm-1_per_GPa": null, "kinetic_energy_and_motion": "O 76%, Ti 24%; stretches Ti–O"}, {"frequency_cm-1": 457, "symmetry": "Au", "allowed_in": "infrared", "gruneisen_parameter": null, "slope_cm-1_per_GPa": null, "kinetic_energy_and_motion": "O 95%; stretches Ti–O"}, {"frequency_cm-1": 491, "symmetry": "Bu", "allowed_in": "infrared", "gruneisen_parameter": null, "slope_cm-1_per_GPa": null, "kinetic_energy_and_motion": "O 95%; stretches Ti–O"}, {"frequency_cm-1": 499, "symmetry": "Ag", "allowed_in": "Raman", "gruneisen_parameter": null, "slope_cm-1_per_GPa": null, "kinetic_energy_and_motion": "O 77%, Ti 22%"}, {"frequency_cm-1": 511, "symmetry": "Ag", "allowed_in": "Raman", "gruneisen_parameter": null, "slope_cm-1_per_GPa": null, "kinetic_energy_and_motion": "O 66%, Ti 33%"}, {"frequency_cm-1": 519, "symmetry": "Ag", "allowed_in": "Raman", "gruneisen_parameter": null, "slope_cm-1_per_GPa": null, "kinetic_energy_and_motion": "O 88%"}, {"frequency_cm-1": 574, "symmetry": "Bu", "allowed_in": "infrared", "gruneisen_parameter": null, "slope_cm-1_per_GPa": null, "kinetic_energy_and_motion": "O 85%"}, {"frequency_cm-1": 580, "symmetry": "Ag", "allowed_in": "Raman", "gruneisen_parameter": null, "slope_cm-1_per_GPa": null, "kinetic_energy_and_motion": "O 94%; stretches Ti–O"}, {"frequency_cm-1": 605, "symmetry": "Au", "allowed_in": "infrared", "gruneisen_parameter": null, "slope_cm-1_per_GPa": null, "kinetic_energy_and_motion": "O 99%; stretches Ti–O"}, {"frequency_cm-1": 609, "symmetry": "Bg", "allowed_in": "Raman", "gruneisen_parameter": null, "slope_cm-1_per_GPa": null, "kinetic_energy_and_motion": "O 99%; stretches Ti–O"}, {"frequency_cm-1": 689, "symmetry": "Bu", "allowed_in": "infrared", "gruneisen_parameter": null, "slope_cm-1_per_GPa": null, "kinetic_energy_and_motion": "O 91%; stretches Ti–O"}, {"frequency_cm-1": 791, "symmetry": "Ag", "allowed_in": "Raman", "gruneisen_parameter": null, "slope_cm-1_per_GPa": null, "kinetic_energy_and_motion": "O 91%; stretches Ti–O"}, {"frequency_cm-1": 897, "symmetry": "Bu", "allowed_in": "infrared", "gruneisen_parameter": null, "slope_cm-1_per_GPa": null, "kinetic_energy_and_motion": "O 92%; stretches Ti–O"}], "bulk_modulus_GPa": 140, "percent_change_of_axes_for_1_percent_of_volume": {"a": 0.45, "b": 0.11, "c": 0.46}}, "structure": {"cell": {"a": 14.724, "b": 3.777, "c": 10.165, "beta": 132.8}, "sites": [["Bi", "4i", 0.3897, 0, 0.1401], ["Ti", "4i", 0.1191, 0, 0.5331], ["Ti", "4i", 0.1618, 0, 0.2184], ["O", "2a", 0, 0, 0], ["O", "4i", 0.0633, 0, 0.6684], ["O", "4i", 0.1254, 0, 0.3551], ["O", "4i", 0.2094, 0, 0.0501], ["O", "4i", 0.2995, 0, 0.7601], ["O", "4i", 0.3547, 0, 0.4291]], "relaxed_in": "r²SCAN", "starting_structure": "a calculated one from the Materials Project"}, "ground_state": {"method": "r²SCAN", "program": "dft", "energy_above_hull_meV_per_atom": 0, "magnetic_order": "none"}, "notes_on_the_results": {"notes": ["An imaginary frequency means that in r²SCAN the crystal would distort along that vibration. Moving the atoms along the vibration at 26i cm⁻¹ would lower the space group to P-1.", "No shift counts as a value, since the structure is unstable as calculated.", "Its harmonic spectrum, by frozen waves, has a mode of 51i cm⁻¹ at Γ, so the crystal may distort at 0 K, and all of this is for the undistorted structure.", "The remaining notes are on the crystal's structure and ground state.", "Without spin–orbit coupling, a wide gap in r²SCAN of an oxide of Bi is typically within about 10% of the measured edge of absorption."]}, "run_times": {"this_property": ["r²SCAN relaxation in a fixed cell, 9 runs (17 atoms, 192 k-points): from 17 s (6 steps) to 35 s (7 steps) on 16 vCPUs (AMD EPYC), summing to 3.5 min.", "r²SCAN DFPT Γ-point phonons with their ground state, 3 runs (17 atoms, 81 k-points): 28 to 34 s each on 16 vCPUs (AMD EPYC), summing to 92 s.", "Together these used 81 vCPU-minutes."]}}